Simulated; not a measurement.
{"film": "amorphous In–Zn oxide (In:Zn = 1:2)", "defect": "one added H", "series": "Added H atoms in amorphous In–Zn oxide (In:Zn = 1:2), from site to site", "method": "Plane-wave PAW DFT in our DFT code, at the one k-point (¼, ¼, ¼) and at the film's own fixed lattice. r²SCAN found the structures, with the middle of a smooth cutoff at 330 eV in the searches and then at 540 eV. HSE06, DD-PBE0 and HISS are single points at those structures, at 510 eV. DD-PBE0 has 1/ε∞ = 0.249 of exact exchange, by the film's calculated ε∞, and HISS is a double range-separated hybrid. An even number of electrons was relaxed without spin, and then tested for a lower magnetic state in r²SCAN, but in the hybrids only at saddles with a narrow gap. \"HSE06, relaxed\" is no single point, but has each structure converged again in HSE06. At each charge DFT relaxed starting structures about the site, and for a full shell that stayed there a learned potential proposed more. The lowest form at the site was taken, which needn't be the lowest in the cell. Where hops were searched, it then settled, step by step, into any lower minimum that it reaches with its electrons kept, either over less than 0.2 eV or, if that minimum is no hop away, by a way no higher than its lowest hop. Values are for the settled form unless they say otherwise. H was searched throughout one sphere, of radius 3.5 Å about an O, so its forms lie at different places. At +1 it's a hydroxyl. At −1 it was searched as H⁻ on metal, and separately as a hydroxyl beside two electrons that metals trap within 4.2 Å of the H, and a level takes the lower of those in each method unless it says otherwise. That second search mostly began by drawing two metals together as the O between them made way. It had no learned potential, hops or settling, so how fast its form arises is unknown, and charge 0 wasn't started from it. A formation energy has the Fermi level at the conduction edge, counts O from ½O₂ and H from ½H₂ at rest, and has Kumagai and Oba's correction for a charge's images. A level (q/q′) is the Fermi level at which those charges tie. Levels are counted from the same method's conduction edge in the perfect cell, with its atoms at rest, so a negative one is in the gap and a positive one in the band. That edge is at Γ, from a 2×2×2 mesh. Electrons that spread over more than a quarter of the atoms are the band's, and give no value. Atoms' shares and charges, lengths and harmonic wavenumbers are r²SCAN's. A free energy adds the ideal gas and three modes for each atom that comes or goes, and no other change in the film's vibrations or edges. To see whether the glass itself had relaxed, each full shell's form was undone, with any missing O put back in the best of up to 25 holes. A form one hop away wasn't, and may include such a gain. It's the end of one of the lowest few hops, and others may end lower. In, Ga and Zn count as bonded to O within 2.65, 2.35 and 2.5 Å, and to H within 2.45, 2.2 and 2.25. A bond to O is broken or made if it passes that by 0.15 Å on both sides. Coordinates are in Å from the O, the vacant site, the H or the middle of two H.", "film's_making": "The film is modelled by 7 cubic, periodic and stoichiometric cells of 156 atoms, with no surface and no hydrogen of their own. A learned potential cooled each from a melt, at 10 K/ps from 1,900 to 700 K, at no pressure. 1 more of this film's cells was dropped for beginning to crystallise. r²SCAN relaxed the cells to zero pressure, though a cube keeps a shear stress of about 1 GPa, and aged them: it put a vacancy (neutral, and +2) or a proton at each O, or a hydride beside each metal atom, relaxed, undid that and relaxed again, and kept any form that was over 0.04 eV lower with no O–O or metal–metal bond. A wider search can still find lower ones. A sputtered or ALD film isn't made so, and its structure may differ.", "known_errors": "At 34 sites r²SCAN's search was repeated with twice the effort and another seed. Of their 60 forms, 49 kept their energy within 0.05 eV. Seven came out lower, by up to 0.4 eV (about 30% of r²SCAN's gap), and four higher, by up to 0.75. Forms in five compositions were relaxed again in cells eight times as large, in r²SCAN at the lower cutoff and with no new search. Some bare vacancies then gave their electrons to the band, and fell by 0.4 to 1.5 eV (30% of r²SCAN's gap or more), so the small cell can hold forms that a film wouldn't. They were all three neutral ones whose filled level lay within 0.3 eV of the conduction edge, three of 13 from there to 0.7, and seven of nine at +1 within 0.6, but none of 13 deeper forms. With electrons kept at the defect, 39 levels moved by 0.05 eV (root mean square; 4% of that gap), and 81 formation energies by 0.06, but 20 others, in which more than five atoms move over 0.5 Å, by 0.18 (15%). At the same structures, 16 r²SCAN levels differed in VASP by 0.04 eV, and 40 formation energies by 0.07 (root mean squares; 3 and 5% of the gap). From each method's conduction edge, 29 levels lay on average 0.57 eV higher in r²SCAN than in the RPA with G₀W₀'s edge, and 0.40 higher in HSE06 (19 and 14% of G₀W₀'s gap). DD-PBE0's and HISS's differed from the RPA's by 2 and 5% of it (root mean squares), though their gaps are 17% wider. Those tests were made before the hydroxyl was searched at −1. With about twice the starts its energy stayed within 0.05 eV at 17 of 24 sites, fell at six, by up to 0.3 eV (about 25% of r²SCAN's gap), and rose at one, by 0.4. A site then also starts from the whole cell's other minima, which lowered about one in eight, by a median of 0.3 eV and up to 1.2. Others may be missed by as much. In cells eight times as large, 20 forms with two electrons trapped beside one H were relaxed again too. Five of the nine whose filled level lay over r²SCAN's conduction edge or within 0.3 eV of it gave them to the band, but none of 11 deeper ones. With their electrons kept, their levels moved by 0.05 eV (root mean square; 3% of r²SCAN's gap). With the hydroxyl, 13 r²SCAN levels differed in VASP by 0.02 eV (2% of the gap), and 11 lay on average 0.57 eV over the RPA's, HSE06's 0.36 over, DD-PBE0's 0.04 under and HISS's 0.06 over (19, 12, 1 and 2% of G₀W₀'s gap). The correction for images puts its whole charge at the H, which by a model of two point charges lowers its level by about 0.02 eV.", "lab_check": "We found no measured thermodynamic level or formation energy of this defect in an amorphous film, so those and their trends with composition are unchecked. r²SCAN and HSE06 make H a shallow donor in crystalline ZnO, In₂O₃ and β-Ga₂O₃, as H or muonium is observed to be, while DD-PBE0 and HISS put its (+1/−1) level 0.3 eV under β-Ga₂O₃'s conduction edge. In dense amorphous InGaZnO₄ each method makes the lowest H⁺ stabler than the lowest H⁻ up to the conduction edge, in all eight cells, and in HSE06 no neutral atom was stable at any of 58 sites, as measured carriers and muons imply. A hydroxyl beside two trapped electrons, which was searched after that check, is stabler than the cell's lowest H⁺ at the edge in one of them in DD-PBE0 and HISS, and in none in r²SCAN or HSE06. With no bar set, H⁻'s filled level there (at the 50 or so sites where it stood out from the valence band) was on average 27% shallower in HSE06 than a measured state that grows with H but may be OH's, and 3 to 6% deeper in HISS and DD-PBE0. Five of hydrogen's harmonic wavenumbers in crystalline ZnO and In₂O₃ were 5.3% from measured ones in r²SCAN (root mean square, with the stretches' anharmonicity taken out), which just misses our bar of 5%. HSE06's gap of amorphous InGaZnO₄ is 21% under measured ones, and DD-PBE0's and HISS's are 8 to 9% over.", "cell": {"atoms": "In24 Zn48 O84", "side_Å": 12.48, "film's_density_g/cm³": 6.17}, "site": "cell 4, site 88, an O that was chosen at random, apart from its cell's others", "cell's_gap_eV": {"r²SCAN": 0.91, "HSE06": 2.02, "DD-PBE0": 2.7, "HISS": 2.91, "HSE06, relaxed": 2.09}, "calculated_static_permittivity_in_the_correction": 14.1, "charges": [{"charge": "+1", "starting_structures": "50, of which 18 went to another place or bonding", "hydrogen_is": "a hydroxyl", "hydrogen": [{"nearest_O_Å": 0.973, "next_O_Å": 1.93, "between_those_O_Å": 2.9, "nearest_O's_metals": "In at 2.22 Å (6 O), In at 2.26 Å (6 O), Zn at 2.29 Å (5 O)", "Bader_charge_e": 0.57}], "from_the_chosen_site_Å": 3.32, "film's_change": {"furthest_move": "Zn by 0.56 Å", "move_over_0.5_Å": "1 Zn", "bonds_broken": "1 Zn–O"}, "atoms_within_3.5_Å_xyz": "H 0.00 0.00 0.00; O 0.19 -0.61 0.73; O -0.20 1.10 -1.58; Zn 0.58 -0.81 -2.12; Zn -2.03 1.13 -0.92; O 2.21 -0.06 -1.18; In 2.40 -0.56 0.98; In -1.85 -0.93 1.66; In 1.76 1.99 -0.68; O 0.49 2.64 0.88; O -2.83 -0.49 -0.20; Zn 0.54 -2.85 0.37; O -1.10 -1.73 -2.43; O -1.46 -2.77 0.77; Zn -2.25 -2.20 -0.93; Zn -1.14 2.33 2.02; O -1.46 0.71 2.94; O -2.32 2.54 0.46", "H's_wavenumbers_cm⁻¹": [3559, 995, 641], "formation_energy_eV": {"r²SCAN": -1.08, "HSE06": -0.89, "DD-PBE0": -0.6, "HISS": -0.53, "HSE06, relaxed": -0.84}, "of_which_the_images'_correction_in_r²SCAN_eV": 0.12, "to_add_for_a_free_energy_eV": {"for its H, against 0.05 bar of H₂": {"100 °C": 0.44}}}, {"charge": "0", "searched_without": "any start from the hydroxyl beside trapped electrons, which with one electron may be a form too, and the lowest", "starting_structures": "2, of which 1 gave electrons to the conduction band", "hydrogen_is": "H on metal", "hydrogen": [{"nearest_O_Å": 2.24, "its_metals": "Zn at 2.16 Å (5 O)", "Bader_charge_e": -0.08}], "from_the_chosen_site_Å": 3.39, "film's_change": {"furthest_move": "O by 0.24 Å"}, "formation_energy_eV": {"r²SCAN": 2.21, "HSE06": 2.41, "DD-PBE0": 2.4, "HISS": 2.45}}, {"charge": "−1", "searched_as": "H⁻ on metal", "starting_structures": "45, of which 7 went to another place or bonding and 8 gave electrons to the conduction band", "hydrogen_is": "H on metal", "hydrogen": [{"nearest_O_Å": 2.552, "its_metals": "In at 1.92 Å (5 O), In at 2.04 Å (5 O)", "Bader_charge_e": -0.47}], "from_the_chosen_site_Å": 2.74, "film's_change": {"furthest_move": "O by 1.25 Å", "move_over_0.5_Å": "1 O"}, "atoms_within_3.5_Å_xyz": "H 0.00 0.00 0.00; In 0.21 1.44 1.25; In -1.32 0.80 -1.33; O -1.12 0.08 2.29; O 0.54 0.98 -2.46; O 2.08 1.79 0.21; O -1.24 -1.10 -2.22; O -1.24 2.52 0.05; Zn 0.83 -1.04 -2.48; In 0.22 -1.45 2.45; Zn -1.27 -2.64 -1.06; O 2.15 -1.76 1.46; O -3.12 0.56 -0.24; O 2.73 -0.80 -1.44; O 1.45 0.29 2.93; Zn 2.85 0.39 1.59; O -1.33 -2.90 0.88; Zn -2.87 0.08 1.68; O 0.68 -2.84 -1.60; In 2.59 1.24 -1.91", "H's_wavenumbers_cm⁻¹": [1249, 905, 744], "highest_filled_Kohn–Sham_level_with_over_8%_on_H,_where_near_or_over_the_valence_edge_eV": {"r²SCAN": -0.66, "HSE06": -1.6, "DD-PBE0": -2.27, "HISS": -2.4, "HSE06, relaxed": -1.67}, "formation_energy_eV": {"r²SCAN": 1.74, "HSE06": 1.62, "DD-PBE0": 1.32, "HISS": 1.25, "HSE06, relaxed": 1.59}, "of_which_the_images'_correction_in_r²SCAN_eV": 0.11, "to_add_for_a_free_energy_eV": {"for its H, against 0.05 bar of H₂": {"100 °C": 0.3, "250 °C": 0.42}}}, {"charge": "−1", "searched_as": "a hydroxyl beside two trapped electrons", "starting_structures": "97, of which 21 went to another place or bonding and 66 gave electrons to the conduction band. The structure given was relaxed from a minimum of another search in this cell", "hydrogen_is": "a hydroxyl", "hydrogen": [{"nearest_O_Å": 0.972, "next_O_Å": 2.01, "between_those_O_Å": 2.97, "nearest_O's_metals": "Zn at 2.18 Å (5 O), In at 2.25 Å (6 O), In at 2.27 Å (6 O)", "Bader_charge_e": 0.57}], "trapped_electrons": {"of_the_highest_filled_level": "Zn with 3 O has 15% (and gains 0.38 e), In with 5 O has 14% (and gains 0.54 e)", "closest_of_those_metals": "Zn–In at 2.63 Å, against 3.23 in the perfect film"}, "from_the_chosen_site_Å": 3.33, "film's_change": {"furthest_move": "O by 1.59 Å", "move_over_0.5_Å": "3 O and 1 Zn", "bonds_broken": "1 In–O and 3 Zn–O", "bonds_made": "2 In–O and 2 Zn–O"}, "atoms_within_3.5_Å_xyz": "H 0.00 0.00 0.00; O 0.23 -0.57 0.75; O -0.18 1.19 -1.61; Zn 0.56 -0.73 -2.16; O 2.21 0.05 -1.19; Zn -1.99 1.29 -0.91; In -1.83 -0.88 1.67; In 2.46 -0.45 0.93; Zn 0.51 -2.69 0.30; O -2.80 -0.28 -0.14; In 1.76 2.10 -0.73; O 0.52 2.75 0.85; O -1.55 -2.67 0.58; O -1.18 -1.59 -2.44; O -1.45 0.82 2.89; Zn -1.11 2.45 2.00; Zn -2.51 -2.03 -1.02; O 1.09 -2.83 -1.53", "H's_wavenumbers_cm⁻¹": [3578, 952, 666], "trapped_electrons'_Kohn–Sham_level_eV": {"r²SCAN": 0.2, "HSE06": -0.24, "DD-PBE0": -0.86, "HISS": -0.62}, "formation_energy_eV": {"r²SCAN": 1.22, "HSE06": 1.18, "DD-PBE0": 0.89, "HISS": 1.19}, "of_which_the_images'_correction_in_r²SCAN_eV": 0.02, "to_add_for_a_free_energy_eV": {"for its H, against 0.05 bar of H₂": {"100 °C": 0.44}}, "relaxed_at_+1,_in_r²SCAN_at_the_lower_cutoff": {"over_the_form_given_at_+1_eV": 0.02, "film's_furthest_atom_from_its_first_place_Å": 0.67}}], "level_(+1/−1)_from_the_conduction_edge_eV": {"r²SCAN": 1.15, "HSE06": 1.04, "DD-PBE0": 0.75, "HISS": 0.86}, "that_level_with_each_form_at_−1_eV": {"searched as H⁻ on metal": {"r²SCAN": 1.41, "HSE06": 1.26, "DD-PBE0": 0.96, "HISS": 0.89, "HSE06, relaxed": 1.21}, "searched as a hydroxyl beside two trapped electrons": {"r²SCAN": 1.15, "HSE06": 1.04, "DD-PBE0": 0.75, "HISS": 0.86}}, "stable_charge_at_the_conduction_edge,_before_any_hop": {"r²SCAN": "+1", "HSE06": "+1", "DD-PBE0": "+1", "HISS": "+1"}, "those_methods_agree_on_it": true, "notes": ["At charge 0, in relaxed HSE06, the electrons lie in the conduction band, so there is no value.", "At charge 0, the program warns of gap_may_close in relaxed HSE06.", "At charge 0, relaxing in HSE06 led to another structure, with a move of 2.3 Å, so that has no value.", "In the second form at −1, in r²SCAN and HSE06, the highest filled level lies over the conduction edge or within 0.3 eV of it, so in a larger cell the band may take its electrons.", "In the second form at −1, relaxing in HSE06 led to another structure, with a move of 1.0 Å, so that has no value."], "note_on_the_runs": "A run of rough relaxations has up to four, with the time of all and the steps of the longest.", "run_times": ["rough r²SCAN relaxations of a search, in our DFT code, 56 runs (156 to 157 atoms): 84 to 1,782 s each on 4 vCPUs (AMD EPYC, Intel Xeon).", "relaxations with a learned potential, and not DFT, 2 runs (157 atoms): 6 to 7 s each on one shared H100.", "r²SCAN relaxation and single point, in our DFT code, 5 runs (156 to 157 atoms): 125 to 296 s each on 8 vCPUs (AMD EPYC).", "single points in HSE06, DD-PBE0, HISS, with the search for lower states, in our DFT code, 4 runs (157 atoms): 39 to 83 s each on one H100.", "HSE06 relaxation and single point, in our DFT code, 4 runs (157 atoms): 26 to 73 s each on one H100.", "r²SCAN force constants by finite differences, in our DFT code, 3 runs (157 atoms): 158 to 363 s each on 8 vCPUs (AMD EPYC).", "the molecule H₂ in each method, in our DFT code (2 atoms): 80 s on one H200.", "rough r²SCAN relaxations of a search, in our DFT code (156 atoms): 7 s on one H200.", "r²SCAN relaxation and single point, in our DFT code (156 atoms): 18 s on one H200.", "single points in HSE06, DD-PBE0, HISS, with the search for lower states, in our DFT code (156 atoms): 35 s on one H200.", "HSE06 relaxation and single point, in our DFT code (156 atoms): 27 s on one H200.", "single points in r²SCAN, HSE06, DD-PBE0, HISS, with the search for lower states, in our DFT code (156 atoms): 111 s on one H200.", "single points in HSE06, with the search for lower states, in our DFT code (156 atoms): 34 s on one H200."]}